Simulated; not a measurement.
{"formula": "CsLiSnBr6", "space_group": "P312", "property": "orbital make-up of the electronic states", "method": {"name": "r²SCAN+rVV10, with Löwdin's projections of the states", "program": "our DFT code", "known_error": "In our tests on 61 crystals, our DFT code and VASP agreed within 0.05 eV on a centre and 1 point on a share nine times in ten, but another choice of orbitals often changes a share by 10 to 60% of itself, and typically moves a centre by 0.1 eV, or by 0.3 for an early metal's d and 0.7 for a metal's p."}, "notes": ["Our DFT code projects the states on free atoms' orbitals, made orthogonal by Löwdin's method, and our own script averages over energy, so counts and shares are approximate.", "A shell's centre is the mean energy of the middle 80% of its filled states, over all its element's atoms, and its marks are the means around their 10% and 90% points. Its count includes its share of the bonds, so a formally empty shell has one too.", "Energies are from the valence-band top, and states are counted down to −17 eV. A shell may have gaps between its marks, so its centre is a mean and needn't be a level. Weight in a distant band can pull a mark far out, and the centre too.", "The shares of the highest filled and the lowest empty state are means over any states that are degenerate with them. Those within 0.3 eV can differ, since a flatter band nearby can outweigh that state.", "The rest of the states lies in shells that aren't named, such as most elements' outer s, or in no orbital, as between the atoms. Most metals' empty p shells aren't projected on, so their neighbours' counts and shares take in part of that weight.", "The empty d shell of Cs isn't projected on, so the other atoms' shares take in part of that weight.", "These states are calculated without spin–orbit coupling, which would split Br 4p, Cs 5p and Sn 5p.", "The remaining notes are on the crystal's structure and ground state.", "The gap of a halide in r²SCAN+rVV10 is typically 25 to 35% too narrow, by our tests."], "values": {"filled_shells": {"Cs 5p": {"electrons_per_atom": 6.0, "centre_eV": -6.6, "lower_mark_eV": -6.7, "upper_mark_eV": -6.4}, "Sn 5s": {"electrons_per_atom": 1.2, "centre_eV": -7.15, "lower_mark_eV": -14.2, "upper_mark_eV": -6.1}, "Sn 5p": {"electrons_per_atom": 1.9, "centre_eV": null, "lower_mark_eV": null, "upper_mark_eV": -2.8}, "Br 4p": {"electrons_per_atom": 5.5, "centre_eV": -1.11, "lower_mark_eV": -3.1, "upper_mark_eV": -0.1}}, "shares_within_0.3_eV_of_the_valence_band_top_percent": {"Br 4p": 99, "the rest": 1}, "shares_within_0.3_eV_of_the_conduction_band_bottom_percent": {"Br 4p": 56, "Sn 5s": 38, "the rest": 6}, "shares_of_the_highest_filled_state_percent": {"Br 4p": 99, "the rest": 1}, "shares_of_the_lowest_empty_state_percent": {"Br 4p": 49, "Sn 5s": 35, "the rest": 16}}, "structure": {"cell": {"a": 6.845, "c": 8.153}, "sites": [["Cs", "1a", 0, 0, 0], ["Li", "1d", "1/3", "2/3", 0.5], ["Sn", "1f", "2/3", "1/3", 0.5], ["Br", "6l", 0.3662, 0.0091, 0.6856]], "relaxed_in": "r²SCAN+rVV10", "starting_structure": "a calculated one from the Alexandria database"}, "ground_state": {"method": "r²SCAN+rVV10", "program": "our DFT code", "energy_above_hull_meV_per_atom": 74, "magnetic_order": "none"}, "notes_on_the_results": {"notes": ["Part of Sn 5p lies far down, among the s bands, which pull its lower mark down to −13.6 eV, and can pull its centre too, which comes out at −5.61 eV, so neither is given as a value.", "The highest energy at which Cs 5p holds most of the states is −6.51 eV, and the next band begins 0.15 eV above that."]}, "run_times": {"this_property": ["Our DFT code, r²SCAN+rVV10 single point with density of states (9 atoms, 75 k-points, 700-point k-mesh for the density of states): 26 s on 16 vCPUs (Intel Xeon)."]}}